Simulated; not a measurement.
{"formula": "CuZn2InSe4", "space_group": "I-42m", "property": "point defect", "of": {"defect": "Al on Zn's site"}, "method": {"name": "DD-RSH-CAM supercell at one k-point, with the atoms held where r²SCAN left them after a search in PBEsol, and corrected for its size", "program": "VASP 6.6.1, with our DFT code for the band gap and the permittivities, and pydefect 0.10.1 for the correction", "known_error": "Seventeen donors' levels were 0.19 eV from measured ones on average, but the six deeper than 0.1 eV were 0.4 off and the worst 1.7."}, "notes": ["Charges from +1 to −1 were calculated, in a supercell of 48 atoms whose images lie 10.7 Å apart. There, at one mean-value k-point, away from Γ, VASP relaxed nine defect structures with PBEsol, and then, with r²SCAN, the best at each charge that the defect held. A relaxation stops, often at its first step in the second functional, once it is predicted to gain under 4 meV more in the first or 8 meV in the second, and that gain is counted. One that runs out of steps may have up to 50 meV left. The size correction (after Kumagai and Oba) uses a static permittivity of 11.0 to 11.2 by axis.", "Only the nearest neighbours are listed, so longer bonds may be left out.", "A shallow level's depth isn't the hybrid's own, since the model takes its mass and permittivity from the study in r²SCAN.", "The remaining notes are on the crystal's structure and ground state.", "r²SCAN puts Cu's and Ag's filled d levels too high, so such a compound's gap is typically 0.6 to 1.1 eV too narrow, and can close."], "values": {"host_band_gap_eV": 2.0, "stable_charges": [1, 0], "transition_levels": [{"charges": "+1/0", "above_valence_band_eV": 1.99, "below_conduction_band_eV": 0.01, "kind": "shallow donor"}]}, "structure": {"cell": {"a": 5.735, "c": 11.497}, "sites": [["Cu", "2a", 0, 0, 0], ["Zn", "4d", 0, 0.5, 0.25], ["In", "2b", 0, 0, 0.5], ["Se", "8i", 0.2356, 0.2356, 0.1284]], "relaxed_in": "r²SCAN", "starting_structure": "a calculated one from the Materials Project"}, "ground_state": {"method": "r²SCAN", "program": "our DFT code", "energy_above_hull_meV_per_atom": 5, "magnetic_order": "none"}, "notes_on_the_results": {"notes": ["VASP then ran DD-RSH-CAM on three of the defect's structures and on the perfect cell, with the atoms held. Those are the states that were stable in r²SCAN or might become so, and the hybrid hasn't tested any other charge. The valence-band top is the perfect cell's highest level, moved by r²SCAN's step from its k-point to the true top, and the gap of 2.0 eV is DD-RSH-CAM's by our DFT code. DD-RSH-CAM's share of exact exchange falls from 100% at short range to 12% at long range, which is the inverse of the crystal's electronic permittivity, and is half way between at 0.4 Å. In our tests DD-RSH-CAM gives Cu₂O its measured gap, but makes those of CuCl, CuBr and CuI 0.5 to 0.8 eV too wide.", "As the Fermi level rises through the gap, the defect's charge goes from +1 to 0. (+1/0) is shallow: no deeper state of its electron was found, and a hydrogen-like model with a calculated band mass of 0.11 free-electron masses binds it by roughly 0.012 eV. No negative state was found to be stable in the gap.", "Counting from the valence-band top, the study from r²SCAN's energies, in HSE06's gap of 1.4 eV, has (+1/0) shallow, about 0.012 eV from the conduction-band bottom by a hydrogen-like model.", "At a charge of +1, it has 4 Se at 2.42 Å, where Zn had 4 Se at 2.47 Å.", "At a charge of −1 the extra electrons spread widely from each of the search's usual starting structures that settled in PBEsol, whose conduction band lies too low. So four distorted starting structures were relaxed again at a k-point where that band lies 0.23 eV higher. The lowest structure that kept those electrons localised was relaxed in r²SCAN at the usual k-point, and kept them there too."]}, "run_times": {"this_property": ["Our DFT code, r²SCAN DFPT permittivity and Born charges with their ground state (8 atoms, 200 k-points, further k-points of its own for the field's response): 38 s on 16 vCPUs (AMD EPYC).", "Our DFT code, RPA@r²SCAN dielectric matrix at one q-point with its ground state (8 atoms, 4 k-points, 789 empty bands, 150 eV screening cutoff): 15 s on 16 vCPUs (AMD EPYC).", "Our DFT code, DD-RSH-CAM single point (8 atoms, 75 k-points): 46 s on 16 vCPUs (AMD EPYC).", "Our DFT code, r²SCAN single point (8 atoms, 75 k-points): 10 s on 4 vCPUs (AMD EPYC).", "Our DFT code, HSE06 single point (8 atoms, 75 k-points): 33 s on 16 vCPUs (AMD EPYC).", "Our DFT code, r²SCAN single point with band energies (8 atoms, 5×5×5 k-mesh, bands at 4 k-points): 12 s on 4 vCPUs (AMD EPYC).", "Our DFT code, r²SCAN DFPT Γ-point phonons, permittivity and Born charges with their ground state (8 atoms, 200 k-points, further k-points of its own for the field's response): 70 s on 16 vCPUs (AMD EPYC).", "pydefect, finite-size charge corrections, 12 runs: 2 to 3 s each on 4 vCPUs, summing to 27 s.", "Its runs, timed or not, include those on the perfect crystal, and the semilocal search for the defect's structures."]}}